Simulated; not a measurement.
{"formula": "Rb2MgHg3F12", "space_group": "R-3m", "property": "magnetic ground state among collinear orders", "method": {"name": "r²SCAN", "program": "dft", "known_error": "On oxides and halides that come out as metals without a U in our tests, it told rightly whether a magnet has a net moment or is an antiferromagnet in 25 of 44, and gave moments to 32 of 38 that have no magnetic order. Its competing phases and elements may have used any of our builds. Put on one zero, their energies agreed within 0.13 meV per atom in nine of ten, but about one magnetic run in fifty ended in another state."}, "notes": ["The moments are spins alone, and a site's is that within a sphere whose radius is about 0.4 of its atom's shortest bond.", "A label such as F1 counts that element's sites, in the structure's order.", "The values with spin–orbit coupling rest on a further run, with no atom moved and the spins started along c. All the others leave it out.", "Without a U, r²SCAN can turn an insulating oxide or halide with moments into a metal.", "r²SCAN can give a metal moments that are too large, or that the real one lacks, and can choose the wrong order."], "caution": "Some of these results are doubtful; see the notes after them.", "structure": {"cell": {"a": 7.988, "c": 18.421}, "sites": [["Rb", "6c", 0, 0, 0.3406], ["Mg", "3a", 0, 0, 0], ["Hg", "9d", 0.5, 0, 0.5], ["F", "18h", 0.1208, 0.8792, 0.9434], ["F", "18h", 0.1294, 0.8706, 0.2095]], "relaxed_in": "r²SCAN", "starting_structure": "a calculated one from the Alexandria database"}, "values": {"magnetic_order": "ferromagnetic", "kind_of_order_is_decided_in_this_method": true, "net_moment_μB_per_formula_unit": 2.0, "magnetisation_T": 0.069, "site_moments_μB": {"Hg": 0.22, "F1": 0.1, "F2": 0.13}, "spin_polarisation_at_fermi_level_percent": -100, "whole_band_gap_of_the_insulating_spin_eV": 3.48, "with_spin_orbit": {"sizes_of_spin_moments_μB": {"Hg": 0.22}, "net_spin_moment_μB_per_formula_unit": 1.9}, "without_it_on_the_same_k_points": {"sizes_of_spin_moments_μB": {"Hg": 0.22}, "net_spin_moment_μB_per_formula_unit": 2.0}, "list_of_orders": [{"order": "parallel spins", "energy_meV_per_magnetic_atom": 0}, {"order": "spins opposed in none of the Hg–Hg pairs at 3.99 Å and all at 6.56 Å", "energy_meV_per_magnetic_atom": 5.4}, {"order": "spins opposed in 1/3 of the Hg–Hg pairs at 3.99 Å and 1/6 at 6.56 Å", "energy_meV_per_magnetic_atom": 24}, {"order": "spins opposed in 1/3 of the Hg–Hg pairs at 3.99 Å and 1/3 at 6.56 Å", "energy_meV_per_magnetic_atom": 26}]}, "ground_state": {"method": "r²SCAN", "program": "dft", "energy_above_hull_meV_per_atom": 80}, "notes_on_the_results": {"notes": ["By their coarse meshes of k-points, the list's energies can be several meV off.", "The polarisation is averaged over about 0.1 eV, and is negative since it favours the minority spin.", "This is the lowest state found from nine collinear starts. The list's distances and energies, per Hg, are from rougher runs with fewer k-points, on the structure relaxed from parallel spins. With the full k-points, and relaxed only where that promised a gain, the best other state lies 5.4 meV per Hg higher. The list leaves out further states, from +39 up.", "The ground state's Fermi level lies about 0.3 eV below a gap of about 2.9 eV, with 2 holes between them for every 18 atoms. It is a half-metal, with its gap in the majority spin."]}}